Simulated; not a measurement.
{"series": "Ions by the loss of NCO from Ga(NCO)ₙ, in the gas", "what_changes": "the number of NCO ligands, n", "about": "These values are gathered from the members' own records, and the series may have further members that aren't given here. A pair of members is compared in the methods that have both. The methods disagree on it if two put it in opposite orders, each by more than any stated margin, and it's otherwise too close to tell if one is within that margin. Signs are counted likewise. A percentage is null where the mean size is within the margin. Agreement between methods doesn't show that they're right.", "quantities": [{"quantity": "the threshold at 0 K of dissociative attachment, with the electron on what is lost, in eV", "methods_and_checks": ["A threshold is the least energy that an electron has to bring for the parts at rest, with no barrier or resonance calculated, and a negative one means that the step gives out energy. Single points in PySCF, in a triple-zeta basis with diffuse functions (quadruple zeta for CCSD(T)), on ωB97X-D3(BJ) structures, with a shared spin–orbit shift and, unless the value is vertical, zero-point energy. A member may never have been made. Each ion has the lowest form that any start reached. Other isomers weren't searched for, and may lie lower. Thresholds of attachment aren't checked against measurements."], "members": [{"member": "e⁻ + Ga(NCO) → Ga + NCO⁻", "ωB97M-V": 1.11, "PBE0-D3(BJ)": 1.18, "r²SCAN-D4": 1.22, "B2GP-PLYP-D3(BJ)": 1.18, "CCSD(T)": 1.07}, {"member": "e⁻ + Ga(NCO)2 → Ga(NCO) + NCO⁻", "ωB97M-V": -1.54, "PBE0-D3(BJ)": -1.3, "r²SCAN-D4": -1.18, "B2GP-PLYP-D3(BJ)": -1.42, "CCSD(T)": -1.54}, {"member": "e⁻ + Ga(NCO)3 → Ga(NCO)2 + NCO⁻", "ωB97M-V": 0.71, "PBE0-D3(BJ)": 0.72, "r²SCAN-D4": 0.66, "B2GP-PLYP-D3(BJ)": 0.76}], "agreement": {"margin": 0.05, "all methods": {"on_each_member's_sign": {"agree": 3, "disagree": 0}, "on_each_pair's_order": {"agree": 3, "disagree": 0}}, "PBE0-D3(BJ) against ωB97M-V": {"on_each_member's_sign": {"agree": 3, "disagree": 0}, "on_each_pair's_order": {"agree": 3, "disagree": 0}, "mean_difference": 0.107, "mean_absolute_difference_as_percent_of_the_mean_size": 9.5, "mean_absolute_difference_in_changes_between_members_as_percent_of_their_mean_size": 8.7}, "r²SCAN-D4 against ωB97M-V": {"on_each_member's_sign": {"agree": 3, "disagree": 0}, "on_each_pair's_order": {"agree": 3, "disagree": 0}, "mean_difference": 0.14, "mean_absolute_difference_as_percent_of_the_mean_size": 15.5, "mean_absolute_difference_in_changes_between_members_as_percent_of_their_mean_size": 15.5}, "B2GP-PLYP-D3(BJ) against ωB97M-V": {"on_each_member's_sign": {"agree": 3, "disagree": 0}, "on_each_pair's_order": {"agree": 3, "disagree": 0}, "mean_difference": 0.08, "mean_absolute_difference_as_percent_of_the_mean_size": 7.1, "mean_absolute_difference_in_changes_between_members_as_percent_of_their_mean_size": 2.6}, "CCSD(T) against ωB97M-V": {"on_each_member's_sign": {"agree": 2, "disagree": 0}, "on_each_pair's_order": {"agree": 1, "disagree": 0}, "mean_difference": -0.02, "mean_absolute_difference_as_percent_of_the_mean_size": 1.5, "mean_absolute_difference_in_changes_between_members_as_percent_of_their_mean_size": 1.5}}}, {"quantity": "the threshold at 0 K of dissociative ionisation, in eV", "methods_and_checks": ["A threshold is the least energy that an electron has to bring for the parts at rest, with no barrier or resonance calculated, and a negative one means that the step gives out energy. Single points in PySCF, in a triple-zeta basis with diffuse functions (quadruple zeta for CCSD(T)), on ωB97X-D3(BJ) structures, with a shared spin–orbit shift and, unless the value is vertical, zero-point energy. A member may never have been made. Each ion has the lowest form that any start reached. Other isomers weren't searched for, and may lie lower. The check that follows covers only the members that are marked as within it. On 16 measured thresholds of dissociative ionisation (of halomethanes, three hydrides and three carbonyls), ωB97M-V is off by a mean of 0.25 eV (2.1%), which passes the limit of 3% that was set beforehand, as do its trends."], "members": [{"member": "e⁻ + Ga(NCO) → Ga⁺ + NCO + 2 e⁻", "ωB97M-V": 10.51, "PBE0-D3(BJ)": 10.63, "r²SCAN-D4": 10.74, "B2GP-PLYP-D3(BJ)": 10.72, "CCSD(T)": 10.62}, {"member": "e⁻ + Ga(NCO)2 → Ga(NCO)⁺ + NCO + 2 e⁻", "ωB97M-V": 11.8, "PBE0-D3(BJ)": 11.82, "r²SCAN-D4": 11.85, "B2GP-PLYP-D3(BJ)": 11.96, "CCSD(T)": 11.92}, {"member": "e⁻ + Ga(NCO)3 → Ga(NCO)2⁺ + NCO + 2 e⁻", "ωB97M-V": 12.18, "PBE0-D3(BJ)": 12.18, "r²SCAN-D4": 12.18, "B2GP-PLYP-D3(BJ)": 12.34}], "agreement": {"margin": 0.05, "all methods": {"on_each_member's_sign": {"agree": 3, "disagree": 0}, "on_each_pair's_order": {"agree": 3, "disagree": 0}}, "PBE0-D3(BJ) against ωB97M-V": {"on_each_member's_sign": {"agree": 3, "disagree": 0}, "on_each_pair's_order": {"agree": 3, "disagree": 0}, "mean_difference": 0.0467, "mean_absolute_difference_as_percent_of_the_mean_size": 0.4, "mean_absolute_difference_in_changes_between_members_as_percent_of_their_mean_size": 7.2}, "r²SCAN-D4 against ωB97M-V": {"on_each_member's_sign": {"agree": 3, "disagree": 0}, "on_each_pair's_order": {"agree": 3, "disagree": 0}, "mean_difference": 0.0933, "mean_absolute_difference_as_percent_of_the_mean_size": 0.8, "mean_absolute_difference_in_changes_between_members_as_percent_of_their_mean_size": 13.8}, "B2GP-PLYP-D3(BJ) against ωB97M-V": {"on_each_member's_sign": {"agree": 3, "disagree": 0}, "on_each_pair's_order": {"agree": 3, "disagree": 0}, "mean_difference": 0.177, "mean_absolute_difference_as_percent_of_the_mean_size": 1.5, "mean_absolute_difference_in_changes_between_members_as_percent_of_their_mean_size": 3.0}, "CCSD(T) against ωB97M-V": {"on_each_member's_sign": {"agree": 2, "disagree": 0}, "on_each_pair's_order": {"agree": 1, "disagree": 0}, "mean_difference": 0.115, "mean_absolute_difference_as_percent_of_the_mean_size": 1.0, "mean_absolute_difference_in_changes_between_members_as_percent_of_their_mean_size": 0.8}}}, {"quantity": "the threshold at 0 K of dissociative attachment, with the electron on what remains, in eV", "methods_and_checks": ["A threshold is the least energy that an electron has to bring for the parts at rest, with no barrier or resonance calculated, and a negative one means that the step gives out energy. Single points in PySCF, in a triple-zeta basis with diffuse functions (quadruple zeta for CCSD(T)), on ωB97X-D3(BJ) structures, with a shared spin–orbit shift and, unless the value is vertical, zero-point energy. A member may never have been made. Each ion has the lowest form that any start reached. Other isomers weren't searched for, and may lie lower. Thresholds of attachment aren't checked against measurements."], "members": [{"member": "e⁻ + Ga(NCO) → Ga⁻ + NCO", "note": "One determinant may give only part of the spin–orbit lowering of the free Ga⁻, so thresholds that produce it may be too high.", "ωB97M-V": 4.42, "PBE0-D3(BJ)": 4.26, "r²SCAN-D4": 4.15, "B2GP-PLYP-D3(BJ)": 4.6, "CCSD(T)": 4.4}, {"member": "e⁻ + Ga(NCO)2 → Ga(NCO)⁻ + NCO", "ωB97M-V": 1.65, "PBE0-D3(BJ)": 1.71, "r²SCAN-D4": 1.73, "B2GP-PLYP-D3(BJ)": 1.87, "CCSD(T)": 1.7}, {"member": "e⁻ + Ga(NCO)3 → Ga(NCO)2⁻ + NCO", "ωB97M-V": 0.96, "PBE0-D3(BJ)": 1.05, "r²SCAN-D4": 0.98, "B2GP-PLYP-D3(BJ)": 1.18}], "agreement": {"margin": 0.05, "all methods": {"on_each_member's_sign": {"agree": 3, "disagree": 0}, "on_each_pair's_order": {"agree": 3, "disagree": 0}}, "PBE0-D3(BJ) against ωB97M-V": {"on_each_member's_sign": {"agree": 3, "disagree": 0}, "on_each_pair's_order": {"agree": 3, "disagree": 0}, "mean_difference": -0.00333, "mean_absolute_difference_as_percent_of_the_mean_size": 4.4, "mean_absolute_difference_in_changes_between_members_as_percent_of_their_mean_size": 7.2}, "r²SCAN-D4 against ωB97M-V": {"on_each_member's_sign": {"agree": 3, "disagree": 0}, "on_each_pair's_order": {"agree": 3, "disagree": 0}, "mean_difference": -0.0567, "mean_absolute_difference_as_percent_of_the_mean_size": 5.3, "mean_absolute_difference_in_changes_between_members_as_percent_of_their_mean_size": 10.1}, "B2GP-PLYP-D3(BJ) against ωB97M-V": {"on_each_member's_sign": {"agree": 3, "disagree": 0}, "on_each_pair's_order": {"agree": 3, "disagree": 0}, "mean_difference": 0.207, "mean_absolute_difference_as_percent_of_the_mean_size": 8.8, "mean_absolute_difference_in_changes_between_members_as_percent_of_their_mean_size": 1.2}, "CCSD(T) against ωB97M-V": {"on_each_member's_sign": {"agree": 2, "disagree": 0}, "on_each_pair's_order": {"agree": 1, "disagree": 0}, "mean_difference": 0.015, "mean_absolute_difference_as_percent_of_the_mean_size": 1.2, "mean_absolute_difference_in_changes_between_members_as_percent_of_their_mean_size": 2.5}}}]}